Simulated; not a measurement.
{"formula": "CsCuHgCl4", "space_group": "P2_1/m", "property": "Bader charges", "method": {"name": "r²SCAN+rVV10, with Bader's analysis of the density", "program": "our DFT code", "known_error": "In our tests on over 100 crystals, our DFT code's and VASP's mean charges of an element differed by 0.01 e in the median, and by about 0.3 e at most, in perchlorates, where our DFT code's match a calculation with all the electrons."}, "notes": ["Sites are numbered by element in the order of the structure's list, and are given only where an element's atoms differ by 0.05 e or more.", "A Bader charge is not an oxidation state: in a salt it's usually smaller, and in an alloy it also counts how the atoms share the space.", "Our own script averages the atoms' charges, and gives any maximum of the density on a bond between two like atoms of a non-metal or metalloid to those atoms.", "The values leave out spin–orbit coupling.", "The remaining notes are on the crystal's structure and ground state.", "r²SCAN binds monovalent Cu in halides too weakly against divalent Cu and the metal, by 0.3 to 0.5 eV for each Cu atom in our tests against measurement. So it makes the real CuCl, CuBr and CuI unstable, and halides with less Cu too stable.", "r²SCAN+rVV10 puts Cu's and Ag's filled d levels too high, so such a compound's gap is typically 1 to 2 eV too narrow, and can close."], "caution": "The crystal's structure or ground state is in some doubt; see the notes after the results.", "structure": {"cell": {"a": 5.747, "b": 7.327, "c": 9.129, "beta": 105.63}, "sites": [["Cs", "2e", 0.2273, 0.25, 0.4184], ["Cu", "2e", 0.2073, 0.25, 0.8109], ["Hg", "2e", 0.6533, 0.25, 0.9377], ["Cl", "2e", 0.0881, 0.25, 0.0396], ["Cl", "2e", 0.8175, 0.25, 0.6473], ["Cl", "4f", 0.3519, 0.5274, 0.7793]], "relaxed_in": "r²SCAN+rVV10", "starting_structure": "a calculated one from the Alexandria database"}, "values": {"mean_charges_e": {"Cs": 0.87, "Cu": 0.73, "Hg": 0.79, "Cl": -0.6}, "charges_of_unlike_sites_e": {"Cl1": -0.52, "Cl2": -0.72, "Cl3": -0.58}, "mean_basin_volumes_Å3": {"Cs": 36.8, "Cu": 11.9, "Hg": 21.8, "Cl": 28.7}}, "ground_state": {"method": "r²SCAN+rVV10", "program": "our DFT code", "energy_above_hull_meV_per_atom": 32, "magnetic_order": "none"}, "notes_on_the_results": {"notes": ["The remaining notes are on the crystal's structure and ground state.", "The crystal's relaxation moved far from the starting structure."]}, "run_times": {"this_property": ["Our DFT code, r²SCAN+rVV10 single point with Bader charges (14 atoms, 120 k-points): 21 s on 16 vCPUs (Intel Xeon)."]}}